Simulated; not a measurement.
{"formula": "Ga2S3", "space_group": "P2_1/c", "property": "refractive index and optical absorption", "method": {"name": "r²SCAN by independent particles, moved to HSE06's gap, without excitons, local fields, phonons or spin–orbit coupling", "program": "dft", "known_error": "In our tests on 54 crystals with direct gaps over 1.2 eV, it missed the refractive index measured below the gap by 3% on average, while Abbe numbers were about a quarter too high, and absorption near the edge was often only half the measured."}, "notes": ["The onsets share the error of HSE06's gap. In our tests on 150 semiconductors to which it gave 1 to 4 eV, HSE06 missed the measured gap by 0.3 eV on average, and was up to about 1 eV too narrow in ionic ones.", "The remaining notes are on the crystal's structure and ground state.", "The gap in r²SCAN is typically 20 to 30% too narrow, by our tests."], "caution": "The crystal's structure or ground state is in some doubt; see the notes after the results.", "values": {"refractive_index_at_long_wavelengths": 2.26, "electronic_permittivity": 5.11, "refractive_index_at_589_nm": 2.36, "refractive_index_at_589_nm_by_polarisation": {"along b": 2.29, "nearly perpendicular to the bc plane": 2.36, "at 3° from c": 2.41}, "birefringence_at_long_wavelengths": 0.107, "birefringence_at_589_nm": 0.123, "abbe_number": 18, "onset_of_direct_absorption_at_1_per_μm_eV": 3.67, "onset_above_band_gap_eV": 0.18, "onset_of_direct_absorption_at_10_per_μm_eV": 4.08, "direct_absorption_at_589_nm_per_μm": 0, "efficiency_of_an_ideal_solar_cell_0.5_μm_thick_by_direct_absorption_percent": 0.7}, "measured": ["Measured on Ga2S3 (γ, F-43m): electronic permittivity 5.8 (298 K, infrared reflectivity).", "Measured on Ga2S3 (β, monoclinic, Cc): size of the birefringence 0.0239 (single crystal)."], "structure": {"cell": {"a": 6.409, "b": 7.224, "c": 11.891, "beta": 121.37}, "sites": [["Ga", "4e", 0.0171, 0.1963, 0.4475], ["Ga", "4e", 0.2999, 0.5692, 0.8607], ["S", "4e", 0.0671, 0.1053, 0.6462], ["S", "4e", 0.2559, 0.5845, 0.6636], ["S", "4e", 0.3918, 0.2274, 0.4616]], "relaxed_in": "r²SCAN", "starting_structure": "a calculated one from the Alexandria database"}, "ground_state": {"method": "r²SCAN", "program": "dft", "energy_above_hull_meV_per_atom": 58, "magnetic_order": "none"}, "notes_on_the_results": {"notes": ["Every transition is moved up by 0.69 eV, which makes the least direct gap 3.49 eV, as in HSE06. That is also its band gap.", "The transition across r²SCAN's least direct gap, at Γ, is forbidden or nearly so: its Kane energy 2|p|²/m is under 0.01 eV. The first transition at that point whose mean Kane energy is 1 eV or more lies 0.08 eV higher.", "Some polarisation reaches 1 per μm at 3.59 eV, and at 3.80 eV all of them do, a spread of 0.21 eV. The first polarisation lies nearly perpendicular to the bc plane and the last at 10° from c, 86° apart.", "Up to 10 eV, the mean ε₂, smoothed by 0.1 eV, has a peak of 9.0 at 6.9 eV.", "The remaining notes are on the crystal's structure and ground state.", "The crystal lies 58 meV per atom above another structure of this formula, a measured one (COD 8101056) in space group Cc."]}, "run_times": {"this_property": ["HSE06 single point with band energies (20 atoms, 24 k-points, bands at 5 k-points): 15 s on 32 vCPUs (AMD EPYC).", "r²SCAN single point with independent-particle optics (20 atoms, 36 k-points, 18-point k-mesh for the optics, 175 bands, k·p interpolation between the k-points): 81 s on 4 vCPUs (AMD EPYC).", "r²SCAN single point with independent-particle optics (20 atoms, 36 k-points, 1 k-point for the optics, 39 empty bands): 27 s on 4 vCPUs (AMD EPYC).", "Together these used 15 vCPU-minutes."]}}